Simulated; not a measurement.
{"formula": "Sr2CaBi2", "space_group": "P-3m1", "property": "Seebeck coefficient against doping and temperature", "of": {"carriers": "electrons"}, "method": {"name": "Boltzmann equation at a constant relaxation time, on r²SCAN's bands with spin–orbit coupling and without rVV10", "program": "The DFT code and BoltzTraP2 26.3.1", "known_error": "In our tests on 18 doped crystals with gaps under 1 eV in r²SCAN, it missed 76 measured coefficients by 24 μV/K in the median, and nine in ten by under 100."}, "notes": ["BoltzTraP2 interpolated the bands from 114 k-points that symmetry leaves distinct, and misses further points near the edges by about 1 meV.", "The undoped values hang on the gap, and the coefficient above all on the assumption that electrons and holes have the same relaxation time. At 300 K they hold only for a perfect crystal, since a real one's defects can outnumber so few carriers.", "Each mass is that of one parabolic band with as many electrons and the same conductivity or Seebeck coefficient. Those are of the electrons alone, and count the undoped crystal's own among them.", "The values without an axis are for grains of all orientations side by side.", "While one sign of carrier conducts, the coefficient depends on how the relaxation time changes with energy, and not on its length. The second set of values has scattering in proportion to the density of states, which in doped crystals missed measurements by more, nearly always falling short, and sometimes had the wrong sign.", "Doping only moves the Fermi level in the static crystal's bands, which is crude at 10²¹ per cm³. Phonon drag and polarons are left out, and whether the crystal can be so doped or so heated isn't calculated.", "The remaining notes are on the crystal's structure and ground state.", "The ground state's two gaps alone don't show whether spin–orbit coupling has inverted the bands.", "Without spin–orbit coupling, the gap in r²SCAN+rVV10 of a compound of Pb, Bi or Po can be far wider than the real one, as it is in PbTe and Bi₂Te₃.", "With spin–orbit coupling a gap in r²SCAN+rVV10 is usually too narrow, unless the bands are inverted, so it needn't be nearer the real one than the gap without."], "caution": "Some of these results are doubtful; see the notes after them.", "structure": {"cell": {"a": 5.554, "c": 7.14}, "sites": [["Sr", "2d", "1/3", "2/3", 0.3107], ["Ca", "1a", 0, 0, 0], ["Bi", "2d", "1/3", "2/3", 0.7955]], "relaxed_in": "r²SCAN+rVV10", "starting_structure": "a guess, made by putting other elements into another crystal's structure, and relaxing or resizing it with learned potentials"}, "values": {"net_doping_per_cm3": [1e+18, 1e+19, 1e+20, 1e+21], "seebeck_coefficient_microvolt_per_K": {"300 K": [-234, -120, -78, null], "600 K": [-373, -249, -139, -54], "900 K": [-138, -303, -191, -80]}, "seebeck_coefficient_with_scattering_by_density_of_states_microvolt_per_K": {"300 K": [-160, -10, -5, null], "600 K": [-263, -94, 2, 10], "900 K": [-195, -161, -30, 8]}, "seebeck_coefficient_by_axis_microvolt_per_K": {"a": {"300 K": [-238, -121, -78, null], "600 K": [-402, -249, -137, -47], "900 K": [-315, -326, -186, -72]}, "c": {"300 K": [-224, -117, -80, null], "600 K": [-317, -249, -144, -66], "900 K": [58, -260, -200, -94]}}, "conductivity_over_relaxation_time_1e18_per_ohm_m_s": {"300 K": [0.21, 1.6, 8.5, null], "600 K": [0.14, 1.1, 7.8, 44], "900 K": [0.4, 0.93, 6.9, 41]}, "conductivity_over_relaxation_time_by_axis_1e18_per_ohm_m_s": {"a": {"300 K": [0.21, 1.6, 8.7, null], "600 K": [0.14, 1.2, 8.0, 41], "900 K": [0.32, 0.92, 6.9, 38]}, "c": {"300 K": [0.21, 1.5, 8.1, null], "600 K": [0.14, 1.1, 7.5, 49], "900 K": [0.58, 0.96, 6.8, 46]}}, "undoped_seebeck_coefficient_microvolt_per_K": {"300 K": -218, "600 K": -104, "900 K": -72}, "undoped_seebeck_coefficient_with_scattering_by_density_of_states_microvolt_per_K": {"300 K": -611, "600 K": -303, "900 K": -184}, "undoped_seebeck_coefficient_by_axis_microvolt_per_K": {"a": {"300 K": -620, "600 K": -376, "900 K": -285}, "c": {"300 K": 168, "600 K": 158, "900 K": 127}}, "undoped_conductivity_over_relaxation_time_1e18_per_ohm_m_s": {"300 K": 0.00037, "600 K": 0.053, "900 K": 0.38}, "undoped_conductivity_over_relaxation_time_by_axis_1e18_per_ohm_m_s": {"a": {"300 K": 0.00027, "600 K": 0.039, "900 K": 0.28}, "c": {"300 K": 0.00056, "600 K": 0.081, "900 K": 0.6}}, "undoped_carriers_of_each_sign_per_cm3": {"300 K": 1100000000000000.0, "600 K": 2.5e+17, "900 K": 2.6e+18}, "fermi_level_above_the_conduction_band_bottom_eV": {"300 K": [0.01, 0.1, 0.23, null], "600 K": [-0.08, 0.04, 0.2, 0.49], "900 K": [-0.14, -0.04, 0.16, 0.47]}, "conductivity_mass_in_electron_masses": {"300 K": [0.13, 0.18, 0.33, null], "600 K": [0.22, 0.25, 0.36, 0.64], "900 K": [0.32, 0.33, 0.41, 0.69]}, "seebeck_mass_in_electron_masses": {"300 K": [0.13, 0.21, 0.59, null], "600 K": [0.27, 0.34, 0.59, 0.91], "900 K": [0.46, 0.49, 0.64, 0.93]}, "highest_power_factor_over_relaxation_time_1e10_W_per_m_K2_s": {"300 K": 5.2, "600 K": 16, "900 K": 29}, "doping_at_that_power_factor_per_cm3": {"300 K": 1e+20, "600 K": 2e+20, "900 K": 3e+20}, "seebeck_coefficient_at_that_power_factor_microvolt_per_K": {"300 K": -78, "600 K": -113, "900 K": -126}, "with_a_coefficient_of_at_least_100_microvolt_per_K": {"highest_power_factor_over_relaxation_time_1e10_W_per_m_K2_s": {"300 K": 4.6}, "doping_at_that_power_factor_per_cm3": {"300 K": 4e+19}, "seebeck_coefficient_at_that_power_factor_microvolt_per_K": {"300 K": -100}}, "gap_of_these_bands_eV": 0.4}, "ground_state": {"method": "r²SCAN+rVV10", "program": "dft", "energy_above_hull_meV_per_atom": 64, "magnetic_order": "none"}, "notes_on_the_results": {"notes": ["The undoped crystal's own electrons and holes change the coefficient by 10 μV/K or more up to 10¹⁸ per cm³ at 600 K and up to 10¹⁹ at 900 K, and the second set's often at heavier doping and lower temperature too. Those values hang on the gap, and on giving electrons and holes the same relaxation time. r²SCAN usually makes a gap too narrow. HSE06 gives these bands a gap of 0.32 eV.", "The bands have a gap of 0.40 eV, against a gap of 0.56 eV without spin–orbit coupling.", "Within 0.3 eV of their bottom, the conduction bands have minima at Γ (one valley) and at K (2 valleys, 0.15 eV higher). Valleys with a barrier of under 15 meV between them count as one.", "A null Seebeck coefficient at one doping is where the Fermi level would lie over 0.5 eV beyond the gap, which wasn't calculated.", "The highest power factor is sought among the dopings of 10¹⁷ to 10²¹ per cm³ that give the coefficient the carriers' own sign, and leave the Fermi level within 0.5 eV of the gap. At 300 K its coefficient is under 100 μV/K in size, so the carriers' own conduction of heat would leave a poor thermoelectric."]}, "run_times": {"this_property": ["r²SCAN single point, 2 runs (5 atoms): 6 s (4×4×4 k-mesh) and 8 s (288 k-points) on 4 vCPUs (AMD EPYC).", "r²SCAN single point with band energies, 2 runs (5 atoms, 144 k-points): 9 s (bands at 4 k-points) and 19 s (bands at 104 k-points) on 4 vCPUs (AMD EPYC).", "r²SCAN+SOC single point with band energies, 3 runs (5 atoms, 108 k-points): from 8 s (bands at 38 k-points) to 13 s (bands at 42 k-points) on 16 vCPUs (Intel Xeon), summing to 31 s.", "r²SCAN+SOC single point with band energies (5 atoms, 108 k-points, bands at 11 k-points): 23 s on 4 vCPUs (Intel Xeon).", "BoltzTraP2, band interpolation and Boltzmann transport (5 atoms, 5 bands, 114 irreducible k-points): 7 s on 4 vCPUs (AMD EPYC).", "BoltzTraP2, band interpolation and search for valleys (5 atoms, 5 bands, 114 irreducible k-points): 5 s on 4 vCPUs (AMD EPYC).", "Together these used 13 vCPU-minutes."]}}